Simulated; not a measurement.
{"formula": "PdPtAg2", "space_group": "R3m", "property": "plasma frequency and Fermi velocity", "method": {"name": "r²SCAN", "program": "The DFT code and BoltzTraP2 26.3.1", "known_error": "In our tests on 28 metals, its plasma frequencies missed the measured ones by 13% in the median and were mostly too high, most of all in the magnets Fe and FeSn, at 1.7 and 2.6 times the measured."}, "notes": ["BoltzTraP2 interpolated the bands from 338 irreducible k-points. The sums over the Fermi surface are at 300 K, without spin–orbit coupling. The plasma frequency is Drude's, unscreened. All electrons are taken to have one mean free path λ, which isn't calculated. Correlations that make electrons heavier are left out."], "structure": {"cell": {"a": 2.8, "c": 28.244}, "sites": [["Pd", "3a", 0, 0, 0], ["Pt", "3a", 0, 0, 0.167], ["Ag", "3a", 0, 0, 0.4157], ["Ag", "3a", 0, 0, 0.5846]], "relaxed_in": "r²SCAN", "starting_structure": "a calculated one from the Alexandria database"}, "values": {"plasma_frequency_eV": 6.58, "rms_fermi_velocity_1e5_m_per_s": 7.68, "resistivity_times_mean_free_path_1e-16_ohm_m2": 9.31, "lowest_plasma_frequency_eV": 5.28, "highest_plasma_frequency_eV": 7.14, "resistivity_times_mean_free_path_along_best_axis_1e-16_ohm_m2": 7.68, "resistivity_times_mean_free_path_along_worst_axis_1e-16_ohm_m2": 16.2}, "ground_state": {"method": "r²SCAN", "program": "dft", "energy_above_hull_meV_per_atom": 7, "magnetic_order": "none"}, "notes_on_the_results": {"notes": ["The plasma frequency is 7.14 eV in the ab plane and 5.28 along c, with a root mean square of 6.58. On their own k-mesh, these sums have 0.45 states per eV and atom at the Fermi level.", "The resistivity times λ is 7.68 × 10⁻¹⁶ Ω m² in the ab plane and 16.2 along c, with a harmonic mean of 9.31."]}, "run_times": {"this_property": ["r²SCAN single point with band energies, 3 runs (4 atoms, 784 k-points): from 20 s (bands at 140 k-points) to 50 s (bands at 320 k-points) on 4 vCPUs (Intel Xeon), summing to 99 s.", "BoltzTraP2, band interpolation and Boltzmann transport, 2 runs (4 atoms, 6 bands): 11 s (338 irreducible k-points) and 16 s (140 irreducible k-points) on 4 vCPUs (AMD EPYC).", "Together these used 8.4 vCPU-minutes."]}}